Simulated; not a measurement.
{"formula": "C3H10Cl2N2O4", "space_group": "P-1", "property": "Bader charges", "method": {"name": "r²SCAN+rVV10, with Bader's analysis of the density", "program": "our DFT code", "known_error": "In our tests on over 100 crystals, our DFT code's and VASP's mean charges of an element differed by 0.01 e in the median, and by about 0.3 e at most, in perchlorates, where our DFT code's match a calculation with all the electrons."}, "notes": ["Sites are numbered by element in the order of the structure's list, and are given only where an element's atoms differ by 0.05 e or more.", "A Bader charge is not an oxidation state: in a salt it's usually smaller, and in an alloy it also counts how the atoms share the space.", "Our own script averages the atoms' charges, and gives any maximum of the density on a bond between two like atoms of a non-metal or metalloid to those atoms.", "The remaining notes are on the crystal's structure and ground state.", "In a crystal of molecules, the gap in r²SCAN+rVV10 was typically 35 to 45% narrower than by G₀W₀ in our tests."], "structure": {"cell": {"a": 5.922, "b": 7.376, "c": 9.241, "alpha": 93.21, "beta": 101.47, "gamma": 91.25}, "sites": [["C", "2i", 0.1418, 0.1159, 0.3108], ["C", "2i", 0.1462, 0.7522, 0.8843], ["C", "2i", 0.1989, 0.741, 0.6307], ["H", "2i", -0.0056, 0.5375, 0.2958], ["H", "2i", 0.0432, -0.0121, 0.2881], ["H", "2i", 0.1079, 0.7302, 0.5165], ["H", "2i", 0.2225, 0.1372, 0.4269], ["H", "2i", 0.2203, 0.4471, 0.2446], ["H", "2i", 0.2403, 0.8824, 0.9029], ["H", "2i", 0.2691, 0.1212, 0.2411], ["H", "2i", 0.2606, 0.6388, 0.9036], ["H", "2i", 0.2948, 0.8699, 0.6576], ["H", "2i", 0.3116, 0.6272, 0.6537], ["O", "2i", 0.2082, 0.2495, 0.6816], ["O", "2i", 0.4121, 0.7793, 0.3601], ["O", "2i", 0.4858, 0.1042, 0.8529], ["O", "2i", 0.484, 0.5776, 0.1662], ["N", "2i", 0.0206, 0.7334, 0.7249], ["N", "2i", 0.109, 0.4358, 0.3154], ["Cl", "2i", 0.0489, 0.2543, 0.9944], ["Cl", "2i", 0.4515, 0.2488, 0.7518]], "relaxed_in": "r²SCAN+rVV10", "starting_structure": "a measured one from the Crystallography Open Database"}, "values": {"mean_charges_e": {"C": 0.27, "H": 0.18, "O": -1.06, "N": -0.73, "Cl": 1.54}, "charges_of_unlike_sites_e": {"C1": 0.23, "C2": 0.34, "C3": 0.23, "H1": 0.44, "H2": 0.11, "H3": 0.12, "H4": 0.11, "H5": 0.44, "H6": 0.16, "H7": 0.09, "H8": 0.15, "H9": 0.08, "H10": 0.09, "Cl1": -0.23, "Cl2": 3.31}, "mean_basin_volumes_Å3": {"C": 8.7, "H": 5.0, "O": 16.3, "N": 10.8, "Cl": 16.4}}, "ground_state": {"method": "r²SCAN+rVV10", "program": "our DFT code", "energy_above_hull_meV_per_atom": 654, "magnetic_order": "none"}, "run_times": {"this_property": ["Our DFT code, r²SCAN+rVV10 single point with Bader charges (42 atoms, 96 k-points): 25 s on 16 vCPUs (AMD EPYC)."]}}